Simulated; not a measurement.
{"formula": "CaTi5O11", "space_group": "Pnma", "property": "relaxed structure and formation energy", "method": {"name": "r²SCAN", "program": "dft", "known_error": "On oxides and halides in our tests, it missed measured formation enthalpies by 0.07 eV per atom and volumes by 1% on average. Its competing phases and elements may have used one too. Put on one zero, their energies agreed within 0.13 meV per atom in nine of ten, but about one magnetic run in fifty ended in another state."}, "notes": ["A learned potential took the relaxation's first steps, and DFT finished it. No distortion of lower symmetry was looked for, except any that an order of spins or orbitals brings, so the crystal may be unstable against one.", "The hull is built from a list of measured and predicted phases of these elements, in the same method. Most of those were relaxed by a learned potential and then loosely by DFT, which in a few left the potential's cell as it was.", "In our tests the cohesive energies of 22 transition metals missed by 0.4 eV per atom on average, and a compound carries its elements' errors in proportion.", "A label such as Ti1 counts that element's sites, in the structure's order.", "The formation energy is relative to fcc Ca, ω-Ti (lower in r²SCAN than its usual form) and O₂ molecules.", "Our list of phases has no other structure of this formula, so none was compared.", "In a wide-gap oxide of Ti, V, Nb, Ta, Mo or W, the gap in r²SCAN is typically 0 to 15% below the measured edge of absorption, by our tests."], "values": {"formation_energy_eV_per_atom": -3.364, "energy_above_hull_meV_per_atom": 1, "cohesive_energy_eV_per_atom": 6.7, "band_gap_eV": 3.02, "gap_is_direct": false, "least_direct_gap_eV": 3.26, "density_g_per_cm3": 3.75, "volume_Å3_per_atom": 11.87, "magnetic_order": "none", "dimensions_of_bonding": 3, "is_polar": false, "nearest_neighbours_Å": {"Ti–O": 1.79, "Ca–O": 2.36}, "neighbours": {"Ca": "7 O (1 at 2.36, 2 at 2.43 and 4 at 2.46 Å) [2 more O at 3.09 Å]", "Ti1 and Ti2": "6 O at 1.79 to 2.19 Å [TiO₆ octahedron, uneven bonds, angles 75 to 109°]", "Ti3": "6 O (5 at 1.79 to 1.99 and 1 at 2.31 Å) [TiO₆ octahedron, uneven bonds, angles 77 to 102°]", "O1": "2 Ti at 1.79 and 2.00 Å (168° apart) and 1 Ca at 2.36 Å", "O2": "2 Ti at 1.80 and 2.11 Å (136° apart) and 2 Ca at 2.43 and 2.46 Å", "O3": "3 Ti (1 at 1.85, 1 at 1.87 and 1 at 2.19 Å, the nearest two 145° apart)", "O4": "3 Ti (2 at 1.94 and 1 at 1.99 Å)", "O5": "2 Ti at 1.79 and 1.94 Å (141° apart) and 1 Ca at 2.46 Å", "O6": "4 Ti (2 at 1.96, 1 at 2.13 and 1 at 2.31 Å)"}, "shortest_distances_of_other_pairs_Å": {"Ti–Ti": 3.1, "Ca–Ti": 3.13, "Ca–Ca": 3.77}, "lowest_mixture_of_other_formulas": [{"formula": "TiO2", "space_group": "I4_1/amd", "share_of_atoms": 0.529, "formation_energy_eV_per_atom": -3.326, "structure_is_from": "the Materials Project"}, {"formula": "CaTi2O5", "space_group": "Pbam", "share_of_atoms": 0.471, "formation_energy_eV_per_atom": -3.408, "structure_is_by_analogy": true}], "energy_above_that_mixture_meV_per_atom": 1}, "structure": {"cell": {"a": 12.047, "b": 17.791, "c": 3.767}, "sites": [["Ca", "4c", 0.1191, 0.25, 0.0066], ["Ti", "4c", 0.4067, 0.25, 0.9729], ["Ti", "8d", 0.0668, 0.0775, 0.5004], ["Ti", "8d", 0.2283, 0.5752, 0.5007], ["O", "4c", 0.4235, 0.25, 0.5015], ["O", "8d", 0.0456, 0.1779, 0.5013], ["O", "8d", 0.0793, 0.5452, 0.5003], ["O", "8d", 0.1063, 0.0765, 0.0007], ["O", "8d", 0.2097, 0.675, 0.4993], ["O", "8d", 0.2403, 0.0544, 0.5006]], "relaxed_in": "r²SCAN", "before_relaxation": {"source": "a calculated one from the Materials Cloud three-dimensional crystals database, as copied in the data set Massive Atomic Diversity", "space_group": "Pnma", "cell": {"a": 12.004, "b": 17.722, "c": 3.76}, "sites": [["Ca", "4c", 0.1188, 0.25, 0.0065], ["Ti", "4c", 0.407, 0.25, 0.9748], ["Ti", "8d", 0.0675, 0.0772, 0.5004], ["Ti", "8d", 0.2285, 0.5749, 0.5007], ["O", "4c", 0.424, 0.25, 0.5005], ["O", "8d", 0.0458, 0.178, 0.5013], ["O", "8d", 0.0793, 0.5451, 0.5004], ["O", "8d", 0.1061, 0.0762, 0.0007], ["O", "8d", 0.2095, 0.675, 0.4993], ["O", "8d", 0.2404, 0.0541, 0.5006]]}}, "notes_on_the_results": {"notes": ["Through its 7 O, Ca shares faces with 2 Ti, edges with 2 Ca and 1 Ti, and corners with 6 Ti. Through its 6 O, Ti1 shares faces with 2 Ca, an edge with 1 Ca, and corners with 6 Ti (Ti–O–Ti 136 to 168°). Through its 6 O, Ti2 shares edges with 4 Ti, and corners with 2 Ca and 4 Ti (Ti–O–Ti 136 to 152°). Through its 6 O, Ti3 shares edges with 5 Ti, and corners with 1 Ca and 4 Ti (Ti–O–Ti 141 to 149°).", "The TiO₂ in the mixture lies 14 meV per atom below its usual form, which is in space group P4_2/mnm (COD 9001681).", "No moments survive from a start with parallel spins.", "The band gap is indirect, from the zone-boundary point k = (0, 0, 0.5) to a point near k = (0.22, 0, 0). The least direct gap lies at a point near k = (0, 0, 0.45). Here k is in the reciprocal axes of the conventional cell."]}, "run_times": {"relaxation_and_ground_state": ["The learned potential PET-MAD, first guess at the structure, which DFT may not use (68 atoms): 20 s on 4 vCPUs (Intel Xeon).", "r²SCAN single point (68 atoms, 12 k-points, spin-polarised): 40 s on 16 vCPUs (AMD EPYC).", "r²SCAN relaxation, 2 runs (68 atoms): 42 s (12 k-points, 7 steps) and 48 s (60 k-points, 2 steps) on 16 vCPUs (AMD EPYC).", "r²SCAN single point with band energies, 3 runs (68 atoms, 12 k-points): from 18 s (bands at 6 k-points) to 43 s (bands at 34 k-points) on 16 vCPUs (AMD EPYC), summing to 87 s.", "Together these used 59 vCPU-minutes."]}}